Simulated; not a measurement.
{"formula": "Mo2As3", "space_group": "C2/m", "property": "electric field gradients and quadrupole couplings", "method": {"name": "r²SCAN", "program": "dft", "known_error": "In our tests on 74 crystals, 83 quadrupole couplings of various elements lay typically 10% from the measured ones, and within 25% four times in five, though small ones can be far off."}, "notes": ["The gradients are for atoms at rest. Vzz is the tensor's principal value of largest size. A coupling is the size of eQVzz/h, for the isotope's tabulated quadrupole moment Q (Stone, IAEA, INDC(NDS)-0833, 2021). A site's number counts its element's sites in the structure's order."], "caution": "Some of these results are doubtful; see the notes after them.", "values": {"sites": {"Mo1": {"Vzz_1e21_V_per_m2": 6.16, "asymmetry": 0.47, "isotope": "95Mo", "quadrupole_coupling_size_MHz": 3.28, "highest_NQR_line_MHz": 0.945}, "Mo2": {"Vzz_1e21_V_per_m2": -9.89, "asymmetry": 0.4, "isotope": "95Mo", "quadrupole_coupling_size_MHz": 5.26, "highest_NQR_line_MHz": 1.53}, "As1": {"Vzz_1e21_V_per_m2": -11.5, "asymmetry": 0.15, "Vzz_axis": "towards a neighbouring Mo", "isotope": "75As", "quadrupole_coupling_size_MHz": 86.7, "highest_NQR_line_MHz": 43.5}, "As2": {"Vzz_1e21_V_per_m2": -9.59, "asymmetry": 0.31, "Vzz_axis": "at 42° to its shortest bond (to Mo)", "isotope": "75As", "quadrupole_coupling_size_MHz": 72.1, "highest_NQR_line_MHz": 36.6}, "As3": {"Vzz_1e21_V_per_m2": 10.1, "asymmetry": 0.87, "Vzz_axis": "towards a neighbouring As", "isotope": "75As", "quadrupole_coupling_size_MHz": 76.1, "highest_NQR_line_MHz": 42.6}}}, "structure": {"cell": {"a": 13.417, "b": 3.273, "c": 9.669, "beta": 124.75}, "sites": [["Mo", "4i", 0.1493, 0, 0.3657], ["Mo", "4i", 0.2518, 0, 0.128], ["As", "4i", 0.0868, 0, 0.8152], ["As", "4i", 0.3709, 0, 0.4532], ["As", "4i", 0.3953, 0, 0.8709]], "relaxed_in": "r²SCAN", "starting_structure": "a calculated one from the Materials Project"}, "ground_state": {"method": "r²SCAN", "program": "dft", "energy_above_hull_meV_per_atom": 0, "magnetic_order": "none"}, "notes_on_the_results": {"notes": ["By Löwdin's projections, As1's p orbital along the axis of Vzz holds 1.24 electrons, and the two across it 1.09 each on average; As2's p orbital along the axis of Vzz holds 1.21 electrons, and the two across it 1.10 each on average; As3's p orbital along the axis of Vzz holds 1.03 electrons, and the two across it 1.18 each on average. These counts move charge from anions to cations, so they compare only between sites with like neighbours, and to about 0.03 electron. In our tests an imbalance of under 0.2 electron followed the gradient poorly.", "At Mo1 and Mo2, a coarser mesh of k-points may change the gradient by up to a quarter, or by 0.04 × 10²¹ V/m² where it is small.", "Where the asymmetry is near 1, Vzz's sign and axis say little."]}, "run_times": {"this_property": ["r²SCAN single point with electric field gradients, 2 runs (10 atoms): 18 s (1,120 k-points) and 24 s (2,400 k-points) on 16 vCPUs (AMD EPYC).", "r²SCAN single point (10 atoms, 540 k-points): 14 s on 16 vCPUs (AMD EPYC).", "Together these used 15 vCPU-minutes."]}}